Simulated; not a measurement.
{"formula": "C18H17IO3", "space_group": "P2_1", "property": "relaxed structure and formation energy", "method": {"name": "r²SCAN+rVV10", "program": "dft", "known_error": "On molecular and organic crystals with hydrogen in our tests, none with a Hubbard U, it put 14 formation energies 0.1 eV per atom below their measured enthalpies, and made volumes 5% too small, on average. Its competing phases and elements may have used any of our builds. Put on one zero, their energies agreed within 0.13 meV per atom in nine of ten, but about one magnetic run in fifty ended in another state."}, "notes": ["The values with spin–orbit coupling rest on a further run, with no atom moved. All the others leave it out.", "The hull is built from a list of measured and predicted phases of these elements, in the same method. Most of those were relaxed by a learned potential and then loosely by DFT, which in a few left the potential's cell as it was.", "The formation energy leaves out zero-point energy, which matters with so much hydrogen.", "The cohesive energy is relative to free atoms, and not to free molecules.", "An organic compound can lie far above the hull and still keep, since its bonds change only over high barriers.", "The groups are judged by their atoms' distances, and leave out bonds to metals.", "A label such as C1 counts that element's sites, in the structure's order.", "The formation energy is relative to graphite, H₂ molecules, O₂ molecules and solid I₂.", "Our list of phases has no other structure of this formula, so none was compared."], "caution": "Some of these results are doubtful; see the notes after them.", "values": {"formation_energy_eV_per_atom": -0.15, "energy_above_hull_meV_per_atom": 193, "cohesive_energy_eV_per_atom": 4.98, "band_gap_eV": 1.92, "gap_is_direct": false, "least_direct_gap_eV": 1.94, "density_g_per_cm3": 1.77, "volume_Å3_per_atom": 9.81, "magnetic_order": "none", "formation_energy_with_spin_orbit_eV_per_atom": -0.149, "band_gap_with_spin_orbit_eV": 1.91, "least_direct_gap_with_spin_orbit_eV": 1.93, "covalent_groups_of_non_metals_per_formula_unit": {"C18H17IO3": 1}, "dimensions_of_bonding": 0, "is_polar": true, "nearest_neighbours_Å": {"H–O": 0.99, "C–H": 1.08, "C–O": 1.23, "C–C": 1.38, "C–I": 2.12}, "neighbours": {"C1, C6, C10, C11, C13 and C17": "1 H at 1.08 to 1.09 Å and 2 C at 1.38 to 1.40 Å (C–C–C 119 to 123°)", "C2, C4 and C12": "3 C at 1.39 to 1.52 Å", "C3 and C7": "2 H at 1.09 to 1.10 Å (106° apart) and 2 C at 1.50 to 1.54 Å (C–C–C 112°)", "C5": "3 H at 1.09 Å and 1 C at 1.54 Å", "C8, C14 and C18": "1 O at 1.23 to 1.36 Å and 2 C at 1.38 to 1.53 Å", "C9": "4 C (1 at 1.52, 1 at 1.53 and 2 at 1.54 Å)", "C15": "3 H (1 at 1.09 and 2 at 1.10 Å) and 1 O at 1.42 Å", "C16": "2 C at 1.39 Å (122° apart) and 1 I at 2.12 Å", "H1, H2, H3, H4, H5, H6, H7, H8, H9, H10, H11, H12, H14, H15, H16 and H17": "1 C at 1.08 to 1.10 Å", "H13": "1 O at 0.99 Å, facing 1 O at 1.75 Å (O–H···O 155°)", "O1": "1 C at 1.23 Å", "O2": "1 H at 0.99 Å and 1 C at 1.35 Å", "O3": "2 C at 1.36 and 1.42 Å (117° apart)", "I": "1 C at 2.12 Å"}, "lowest_mixture_of_other_formulas": [{"formula": "C", "share_of_atoms": 0.397}, {"formula": "CH4", "space_group": "I-43m", "share_of_atoms": 0.321, "formation_energy_eV_per_atom": -0.258, "structure_is_from": "the Materials Project"}, {"formula": "(H3O)I·2H2O", "space_group": "Cc", "share_of_atoms": 0.282, "formation_energy_eV_per_atom": -0.923, "structure_is_by_analogy": true}], "energy_above_that_mixture_meV_per_atom": 193}, "structure": {"cell": {"a": 9.571, "b": 6.902, "c": 11.591, "beta": 92.21}, "sites": [["C", "2a", 0.0096, 0.005, 0.1281], ["C", "2a", 0.0172, 0.3462, 0.8011], ["C", "2a", 0.0349, 0.5048, 0.2655], ["C", "2a", 0.0625, 0.6761, 0.1905], ["C", "2a", 0.0596, 0.2351, 0.5338], ["C", "2a", 0.1157, 0.9983, 0.0506], ["C", "2a", 0.1149, 0, 0.6945], ["C", "2a", 0.1285, 0.3661, 0.7166], ["C", "2a", 0.1582, 0.1929, 0.6392], ["C", "2a", 0.1695, 0.6721, 0.1122], ["C", "2a", 0.1966, 0.831, 0.0432], ["C", "2a", 0.3105, 0.186, 0.6057], ["C", "2a", 0.3423, 0.1736, 0.4886], ["C", "2a", 0.4098, 0.6594, 0.4672], ["C", "2a", 0.4049, 0.1671, 0.2537], ["C", "2a", 0.4249, 0.1863, 0.6839], ["C", "2a", 0.4379, 0.6727, 0.3511], ["C", "2a", 0.4778, 0.1631, 0.4514], ["H", "2a", 0.0476, 0.7574, 0.4405], ["H", "2a", 0.0587, 0.3715, 0.2192], ["H", "2a", 0.0561, 0.6317, 0.8649], ["H", "2a", 0.0579, 0.1139, 0.4733], ["H", "2a", 0.1093, 0.5099, 0.34], ["H", "2a", 0.0942, 0.3651, 0.4902], ["H", "2a", 0.128, 0.8845, 0.6317], ["H", "2a", 0.135, 0.1214, -0.0047], ["H", "2a", 0.1859, 0.9663, 0.768], ["H", "2a", 0.2311, 0.541, 0.1039], ["H", "2a", 0.2799, 0.8241, 0.9825], ["H", "2a", 0.2578, 0.1752, 0.4243], ["H", "2a", 0.2702, 0.6053, 0.5798], ["H", "2a", 0.3352, 0.0418, 0.2589], ["H", "2a", 0.3445, 0.301, 0.2619], ["H", "2a", 0.3506, 0.6742, 0.2889], ["H", "2a", 0.4556, 0.1652, 0.1713], ["O", "2a", 0.1833, 0.5241, 0.7013], ["O", "2a", 0.2763, 0.6473, 0.4988], ["O", "2a", 0.4857, 0.6582, 0.6604], ["I", "2a", 0.406, 0.2123, 0.8647]], "relaxed_in": "r²SCAN+rVV10", "before_relaxation": {"source": "a measured one from the Crystallography Open Database", "space_group": "P2_1", "cell": {"a": 9.698, "b": 7.153, "c": 11.571, "beta": 92.1}, "sites": [["C", "2a", 0.0097, 0, 0.132], ["C", "2a", 0.0142, 0.345, 0.7974], ["C", "2a", 0.0268, 0.508, 0.2573], ["C", "2a", 0.0601, 0.681, 0.1905], ["C", "2a", 0.0655, 0.22, 0.5314], ["C", "2a", 0.1209, 0.992, 0.0569], ["C", "2a", 0.122, 0.012, 0.7008], ["C", "2a", 0.131, 0.359, 0.7139], ["C", "2a", 0.1603, 0.198, 0.6404], ["C", "2a", 0.1619, 0.678, 0.1086], ["C", "2a", 0.1894, 0.828, 0.0465], ["C", "2a", 0.3122, 0.19, 0.6081], ["C", "2a", 0.3446, 0.1751, 0.4912], ["C", "2a", 0.4141, 0.6649, 0.4618], ["C", "2a", 0.4182, 0.176, 0.2561], ["C", "2a", 0.4228, 0.194, 0.6873], ["C", "2a", 0.4394, 0.678, 0.3449], ["C", "2a", 0.481, 0.1662, 0.4563], ["H", "2a", 0.0302, 0.7347, 0.4458], ["H", "2a", 0.0389, 0.3969, 0.2076], ["H", "2a", 0.0475, 0.6077, 0.8652], ["H", "2a", 0.0728, 0.108, 0.4829], ["H", "2a", 0.0919, 0.4966, 0.3249], ["H", "2a", 0.0935, 0.3299, 0.4878], ["H", "2a", 0.1338, 0.9071, 0.6459], ["H", "2a", 0.1472, 0.0993, 0.0145], ["H", "2a", 0.1863, 0.991, 0.7678], ["H", "2a", 0.2125, 0.5666, 0.097], ["H", "2a", 0.2604, 0.8209, 0.9922], ["H", "2a", 0.2718, 0.1712, 0.4341], ["H", "2a", 0.2757, 0.6026, 0.5584], ["H", "2a", 0.3552, 0.0689, 0.2581], ["H", "2a", 0.3662, 0.2918, 0.2666], ["H", "2a", 0.3659, 0.6775, 0.2884], ["H", "2a", 0.4624, 0.1792, 0.1813], ["O", "2a", 0.1771, 0.5114, 0.6961], ["O", "2a", 0.279, 0.6499, 0.4921], ["O", "2a", 0.4805, 0.6584, 0.6549], ["I", "2a", 0.402, 0.2234, 0.8677]]}}, "measured": ["Measured at 193 K: a = 9.698 Å, b = 7.153 Å, c = 11.571 Å and β = 92.10° (Liao et al., Journal of the American Chemical Society, 2008; COD 4101736). The relaxed volume is 4.6% smaller. In the measured cell, the relaxed fractional coordinates put every atom but H within 0.15 Å of its measured place, and every H within 0.30 Å. A measured place of H is often rough, above all where it was found with X-rays, which hardly see H and put it too near the atom that it is bonded to. One C atom's nearest C in the measured crystal lies at 1.47 Å, and in the relaxed one those two lie 1.53 Å apart. One C atom's nearest O in the measured crystal lies at 1.20 Å, and in the relaxed one those two lie 1.23 Å apart. Either the calculation or the measurement may be at fault, since published coordinates are often much less sure than the cell."], "notes_on_the_results": {"notes": ["DFT reaches this structure both by itself and after a learned potential has taken the relaxation's first steps. No distortion of lower symmetry was looked for, except any that an order of spins or orbitals brings, so the crystal may be unstable against one.", "The strongest bonds, judged by their lengths, form separate C₁₈H₁₇O₃I groups, and the shortest contact between those is H–O at 1.75 Å. Between atoms other than H it is O–O at 2.68 Å.", "No moments survive from a start with parallel spins.", "The band gap is indirect, from Γ to the zone-boundary point k = (0.5, 0, −0.5). The least direct gap lies at a point near k = (0.33, 0, −0.12). Here k is in the reciprocal axes of the conventional cell.", "In our tests on crystals of molecules, so narrow a gap in r²SCAN+rVV10 was typically 25 to 40% narrower than HSE06's, which may itself be too narrow."]}, "run_times": {"relaxation_and_ground_state": ["The learned potential PET-MAD, first guess at the structure, which DFT may not use (78 atoms): 42 s on 4 vCPUs (Intel Xeon).", "r²SCAN+rVV10 single point, 3 runs (78 atoms, 12 k-points): from 25 s to 39 s (spin-polarised) on 16 vCPUs (Intel Xeon), summing to 93 s.", "r²SCAN+rVV10 relaxation, 3 runs (78 atoms): from 51 s (48 k-points, 2 steps) to 1.8 min (12 k-points, 12 steps) on 16 vCPUs (Intel Xeon), summing to 3.6 min.", "r²SCAN+rVV10 single point with band energies, 3 runs (78 atoms, 18 k-points): from 40 s (bands at 11 k-points) to 70 s (bands at 60 k-points) on 16 vCPUs (Intel Xeon), summing to 2.7 min.", "r²SCAN+rVV10+SOC single point with band energies (78 atoms, 12 k-points, bands at 13 k-points): 99 s on 16 vCPUs (Intel Xeon).", "Together these used 2.6 vCPU-hours."]}}